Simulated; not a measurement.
{"material": "amorphous Sc₀.₉Si₀.₁O₁.₅₅ on SiGe₃", "family": "amorphous insulators on silicon, germanium and other cubic channels", "design": {"channel": "SiGe3", "host": "Sc", "guest": "Si", "share": 0.1, "nitrogen": 0}, "what": "one cell of amorphous Sc₀.₉Si₀.₁O₁.₅₅", "formula": "Sc38O65Si4", "method": "Quenched from the melt with the learned potential PET-MAD, which also gave the vibrations, and relaxed with its cell in r²SCAN (our DFT code). The gap with vibrations is from one snapshot, so its difference from the gap at rest is noisy. A gap is at Γ. It passes over one filled level for every 20 anions, and up to as many empty ones that are spread over fewer than ten atoms. Our DFT code is version 0.2.0, and VASP is version 6.6.1, in our patched build r10. PET-MAD gives forces in two ways, as the gradient of its energy and by a quicker direct prediction, which needn't agree with it. This cell was quenched with the gradient, and the glasses in the method's own check against measurements with the direct forces. The optical permittivity is from r²SCAN in VASP.", "check_against_measurements": {"summary": "This method failed its check, against internal photoemission from one group on 12 channels and photoemission from seven groups on silicon. Between channels, a change in the insulator's conduction edge over the channel's valence edge was 0.68 eV off (root mean square), where 0.5 was allowed and predicting no change gives 0.70. A change of insulator was 0.69 eV off for electrons, against 0.64, and 0.87 for holes, against 0.92. Without silica, both were about twice as far off as predicting no change. Against internal photoemission, the conduction edges of insulators other than silica lay 0.5 eV too low on silicon, on average, and 0.5 eV too high on germanium. Barriers for holes were 0.7 eV too high on average, and Al₂O₃'s and HfO₂'s on silicon 0.9 to 2.3 eV too high. Nine of the alloy channels weren't compared, SiGe among them. The channel's gap, which the barrier for electrons subtracts, is unchecked, as are the density, the permittivity and the bonds.", "properties": {}}, "caveats": ["By our own rule, a cell is partly crystallised if its cations' strongest Bragg peak is over half a perfect crystal's. Glassy ones have 0.15 to 0.4 of it, and some lie between.", "The hybrid's gaps of these glasses can miss those of real films by about 2 eV either way. Silica's is 9.9 eV against a measured 8.9 (Afanas'ev and Stesmans, 2000)."], "quench_ps": 14.1, "partly_crystallised": false, "density_g_cm3": 3.569, "optical_permittivity_zz": 3.959, "gap_ev": {"r2scan": 4.158, "hse06": 5.385, "dielectric_dependent_pbe0": 6.18, "dielectric_dependent_pbe0_with_vibrations": 6.154}, "cations": {"Sc": {"anions_around": 5.974, "median_bond_angstrom": 2.111}, "Si": {"anions_around": 4.0, "median_bond_angstrom": 1.647}}, "largest_force_left_ev_angstrom": 0.016, "structure_from_learned_potential": {"lattice_angstrom": [[11.028, 0.0, 0.0], [0.0, 11.028, 0.0], [0.0, 0.0, 11.028]], "sites_fractional": [["Sc", 0.5284, 0.5811, 0.3487], ["O", 0.0119, 0.8236, 0.179], ["O", 0.8715, 0.1913, 0.8975], ["Sc", 0.2214, 0.7993, 0.8012], ["Si", 0.2075, 0.019, 0.0212], ["O", 0.0648, 0.1125, 0.7817], ["O", 0.6252, 0.9153, 0.035], ["Sc", 0.6689, 0.7934, 0.3975], ["O", 0.42, 0.984, 0.5618], ["O", 0.6263, 0.2672, 0.8487], ["O", 0.269, 0.2633, 0.2589], ["O", 0.9662, 0.9314, 0.6633], ["O", 0.2142, 0.4594, 0.1375], ["O", 0.5267, 0.5699, 0.1631], ["Sc", 0.7389, 0.0059, 0.1688], ["Sc", 0.6916, 0.8018, 0.8619], ["Sc", 0.4116, 0.6045, 0.8725], ["O", 0.35, 0.5225, 0.3571], ["Sc", 0.1669, 0.5569, 0.3034], ["Sc", 0.4931, 0.3437, 0.5301], ["O", 0.3201, 0.9471, 0.7981], ["Sc", 0.0178, 0.4658, 0.6136], ["Sc", 0.6992, 0.1074, 0.9151], ["Sc", 0.8646, 0.3017, 0.0423], ["O", 0.1894, 0.0854, 0.5658], ["O", 0.8879, 0.0505, 0.2764], ["O", 0.7289, 0.1773, 0.0915], ["Sc", 0.3765, 0.4043, 0.2155], ["O", 0.8512, 0.4589, 0.5029], ["O", 0.6156, 0.2158, 0.5561], ["O", 0.5561, 0.8714, 0.7703], ["O", 0.5103, 0.0898, 0.9289], ["Sc", 0.324, 0.0805, 0.6757], ["Sc", 0.9452, 0.9888, 0.8602], ["O", 0.0372, 0.8309, 0.4116], ["Sc", 0.7481, 0.6006, 0.5889], ["O", 0.4978, 0.3177, 0.103], ["O", 0.498, 0.7335, 0.9649], ["O", 0.5122, 0.7818, 0.2906], ["Sc", 0.4429, 0.2463, 0.9338], ["Sc", 0.543, 0.0808, 0.4636], ["O", 0.8884, 0.7935, 0.8702], ["Sc", 0.8333, 0.467, 0.3199], ["Sc", 0.1485, 0.2543, 0.1228], ["Sc", 0.133, 0.5081, 0.961], ["Sc", 0.0021, 0.7762, 0.5814], ["O", 0.7636, 0.8263, 0.2317], ["Sc", 0.3336, 0.8276, 0.3268], ["O", 0.7288, 0.6124, 0.3391], ["O", 0.3747, 0.6984, 0.7258], ["Sc", 0.7856, 0.2838, 0.5545], ["Sc", 0.0619, 0.9655, 0.2866], ["Sc", 0.9119, 0.7355, 0.3214], ["O", 0.7524, 0.407, 0.1575], ["Sc", 0.4821, 0.8199, 0.614], ["O", 0.838, 0.1034, 0.5477], ["O", 0.245, 0.6723, 0.9366], ["O", 0.2433, 0.9839, 0.3281], ["O", 0.1514, 0.7211, 0.6623], ["O", 0.9239, 0.6217, 0.6558], ["O", 0.6069, 0.0925, 0.2896], ["O", 0.0485, 0.3398, 0.9914], ["O", 0.0449, 0.1598, 0.398], ["O", 0.7192, 0.6571, 0.7601], ["O", 0.2985, 0.4383, 0.8672], ["O", 0.3956, 0.2077, 0.4768], ["O", 0.7336, 0.673, 0.0273], ["O", 0.554, 0.4816, 0.8821], ["O", 0.373, 0.456, 0.6339], ["Sc", 0.6312, 0.2634, 0.226], ["O", 0.5818, 0.671, 0.5167], ["O", 0.3466, 0.7551, 0.4855], ["Sc", 0.8908, 0.6093, 0.8402], ["Si", 0.925, 0.1877, 0.314], ["O", 0.9729, 0.2698, 0.1994], ["O", 0.5564, 0.392, 0.3601], ["O", 0.2628, 0.1541, 0.9852], ["Si", 0.2981, 0.3724, 0.7323], ["O", 0.3079, 0.9156, 0.0611], ["O", 0.7627, 0.9849, 0.7931], ["O", 0.7821, 0.4422, 0.902], ["O", 0.1328, 0.5408, 0.4883], ["O", 0.378, 0.2484, 0.7505], ["O", 0.2279, 0.7144, 0.2334], ["O", 0.8233, 0.7752, 0.501], ["Sc", 0.0195, 0.2806, 0.8157], ["Sc", 0.2803, 0.6173, 0.5719], ["O", 0.1184, 0.9196, 0.9414], ["O", 0.0274, 0.4853, 0.8085], ["Si", 0.6639, 0.4051, 0.8141], ["O", 0.8566, 0.9696, 0.0263], ["Sc", 0.4575, 0.9187, 0.9252], ["O", 0.0173, 0.6454, 0.0085], ["Sc", 0.6496, 0.5074, 0.0469], ["Sc", 0.1593, 0.7653, 0.0739], ["Sc", 0.8827, 0.7898, 0.0535], ["Sc", 0.5907, 0.7561, 0.1229], ["O", 0.9435, 0.2914, 0.6474], ["O", 0.9782, 0.5709, 0.2845], ["O", 0.678, 0.4245, 0.6683], ["O", 0.1647, 0.3447, 0.6843], ["Sc", 0.2418, 0.1481, 0.402], ["O", 0.1164, 0.0652, 0.1304], ["O", 0.8106, 0.2699, 0.3619], ["Sc", 0.0171, 0.1106, 0.6037], ["Sc", 0.7844, 0.9529, 0.6146], ["O", 0.6319, 0.924, 0.5134]]}, "structure_after_r2scan": {"lattice_angstrom": [[11.133, -0.139, 0.189], [-0.139, 10.907, -0.082], [0.189, -0.082, 10.967]], "sites_fractional": [["Sc", 0.4979, 0.5907, 0.3652], ["O", 0.0151, 0.8245, 0.18], ["O", 0.8688, 0.1939, 0.8982], ["Sc", 0.2228, 0.806, 0.804], ["Si", 0.2051, 0.0254, 0.014], ["O", 0.0645, 0.116, 0.7809], ["O", 0.6275, 0.9173, 0.0331], ["Sc", 0.6748, 0.7898, 0.399], ["O", 0.4044, 0.9515, 0.5224], ["O", 0.6246, 0.2638, 0.8428], ["O", 0.2739, 0.2632, 0.2477], ["O", 0.9621, 0.936, 0.666], ["O", 0.2128, 0.4635, 0.1328], ["O", 0.5235, 0.573, 0.1753], ["Sc", 0.7433, 0.006, 0.1698], ["Sc", 0.6928, 0.8002, 0.8655], ["Sc", 0.4081, 0.6038, 0.8734], ["O", 0.3388, 0.5062, 0.3507], ["Sc", 0.1699, 0.564, 0.3058], ["Sc", 0.5024, 0.3369, 0.5398], ["O", 0.3333, 0.948, 0.7807], ["Sc", 0.0127, 0.4638, 0.612], ["Sc", 0.697, 0.1091, 0.9185], ["Sc", 0.8649, 0.3036, 0.0463], ["O", 0.1872, 0.081, 0.5583], ["O", 0.8903, 0.0493, 0.2776], ["O", 0.7299, 0.1788, 0.0951], ["Sc", 0.374, 0.4115, 0.2004], ["O", 0.854, 0.4534, 0.5055], ["O", 0.6165, 0.2026, 0.5564], ["O", 0.561, 0.8653, 0.767], ["O", 0.5097, 0.0904, 0.9372], ["Sc", 0.328, 0.0761, 0.6496], ["Sc", 0.9442, 0.9897, 0.8601], ["O", 0.0412, 0.8331, 0.4137], ["Sc", 0.751, 0.5995, 0.5844], ["O", 0.5097, 0.3276, 0.0975], ["O", 0.4928, 0.7339, 0.9691], ["O", 0.5143, 0.7903, 0.3001], ["Sc", 0.4444, 0.2467, 0.9282], ["Sc", 0.5442, 0.0699, 0.4561], ["O", 0.887, 0.7929, 0.8706], ["Sc", 0.8401, 0.4659, 0.3219], ["Sc", 0.1476, 0.2611, 0.1193], ["Sc", 0.1272, 0.5139, 0.9593], ["Sc", 0.0019, 0.7804, 0.5846], ["O", 0.7652, 0.8245, 0.2303], ["Sc", 0.3394, 0.8425, 0.3557], ["O", 0.7521, 0.6176, 0.3544], ["O", 0.371, 0.6956, 0.728], ["Sc", 0.7852, 0.2771, 0.5566], ["Sc", 0.064, 0.9699, 0.2882], ["Sc", 0.9153, 0.7351, 0.3237], ["O", 0.7521, 0.4115, 0.1611], ["Sc", 0.4841, 0.8101, 0.6141], ["O", 0.8418, 0.1, 0.545], ["O", 0.2436, 0.6745, 0.9394], ["O", 0.2426, 0.9911, 0.322], ["O", 0.154, 0.7345, 0.6609], ["O", 0.9239, 0.622, 0.6544], ["O", 0.6059, 0.0936, 0.287], ["O", 0.0463, 0.3425, 0.9912], ["O", 0.0463, 0.1668, 0.3958], ["O", 0.7192, 0.6532, 0.7604], ["O", 0.2937, 0.4376, 0.8646], ["O", 0.397, 0.1933, 0.4873], ["O", 0.7268, 0.6727, 0.0278], ["O", 0.5476, 0.4777, 0.8848], ["O", 0.3756, 0.4525, 0.6316], ["Sc", 0.6283, 0.2687, 0.2299], ["O", 0.5862, 0.67, 0.5212], ["O", 0.3636, 0.7117, 0.4761], ["Sc", 0.8864, 0.6081, 0.8398], ["Si", 0.9259, 0.1886, 0.3159], ["O", 0.9728, 0.2745, 0.2012], ["O", 0.5571, 0.3965, 0.3729], ["O", 0.2631, 0.1617, 0.9795], ["Si", 0.2968, 0.3674, 0.7302], ["O", 0.3031, 0.9213, 0.0482], ["O", 0.7624, 0.9829, 0.7997], ["O", 0.7752, 0.4431, 0.8992], ["O", 0.1303, 0.5415, 0.4903], ["O", 0.3759, 0.2438, 0.745], ["O", 0.2375, 0.7262, 0.2423], ["O", 0.8246, 0.7838, 0.5093], ["Sc", 0.0172, 0.2835, 0.8154], ["Sc", 0.2717, 0.6074, 0.5849], ["O", 0.1191, 0.9251, 0.9331], ["O", 0.025, 0.4875, 0.8063], ["Si", 0.6592, 0.4058, 0.8127], ["O", 0.8625, 0.9696, 0.0307], ["Sc", 0.4584, 0.9186, 0.921], ["O", 0.013, 0.6476, 0.0087], ["Sc", 0.6419, 0.5014, 0.0531], ["Sc", 0.1682, 0.7708, 0.0834], ["Sc", 0.8847, 0.7874, 0.0559], ["Sc", 0.5858, 0.7582, 0.1253], ["O", 0.9406, 0.2891, 0.6493], ["O", 0.986, 0.5721, 0.2856], ["O", 0.6697, 0.4214, 0.6648], ["O", 0.1651, 0.3447, 0.6796], ["Sc", 0.2442, 0.1571, 0.3957], ["O", 0.1155, 0.069, 0.1275], ["O", 0.8092, 0.2669, 0.3635], ["Sc", 0.017, 0.1117, 0.6031], ["Sc", 0.7815, 0.9507, 0.6176], ["O", 0.6315, 0.9234, 0.5175]]}, "run_times": ["r²SCAN and HSE06 on the channel's crystal in our DFT code (8 atoms): 227 s on 16 vCPUs (AMD EPYC).", "melt and quench of the insulator on the channel with PET-MAD, 10 runs (234 atoms): 525 to 1,523 s each on 16 vCPUs (AMD EPYC, Intel Xeon).", "r²SCAN relaxation of the stack in our DFT code, 10 runs (234 atoms): 217 to 832 s each on 16 vCPUs (AMD EPYC, Intel Xeon).", "melt, quench and vibrations of the glass with PET-MAD, on its energy's gradient, 6 runs (107 atoms): 3,267 to 3,553 s each on 4 vCPUs (AMD EPYC).", "r²SCAN relaxation of the glass in our DFT code, 6 runs (107 atoms): 120 to 359 s each on 16 vCPUs (AMD EPYC, Intel Xeon).", "levels of the glass in our DFT code, once with HSE06 and twice with dielectric-dependent PBE0, 6 runs (107 atoms): 250 to 1,252 s each on 16 vCPUs (AMD EPYC, Intel Xeon)."]}